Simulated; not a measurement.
{"formula": "LaRuSbO6", "space_group": "P312", "property": "band gap", "method": {"name": "HSE06, without phonons or spin–orbit coupling", "program": "dft", "known_error": "In our one test on a magnet of a 4d or 5d metal HSE06's gap was about 2 eV wider than the measured one, and in 44 magnetic insulators of 3d metals it missed by 0.7 eV on average."}, "notes": ["Whether the gap is direct is judged in the zone of the magnetic cell, which is twice as large as the crystal's primitive cell and folds its bands.", "Spin–orbit coupling, which is left out, may change this gap.", "The remaining notes are on the crystal's structure and ground state.", "The magnetic orders were compared without spin–orbit coupling, which is strong on Ru, and can change which is lowest.", "r²SCAN can choose the wrong magnetic order, or give one to a crystal that really has none."], "caution": "Some of these results are doubtful; see the notes after them.", "values": {"band_gap_eV": 1.99, "gap_type": "indirect", "least_direct_gap_eV": 2.03, "band_gap_with_spin_orbit_eV": null}, "structure": {"cell": {"a": 5.272, "c": 5.191}, "sites": [["La", "1a", 0, 0, 0], ["Ru", "1d", "1/3", "2/3", 0.5], ["Sb", "1f", "2/3", "1/3", 0.5], ["O", "6l", -0.0004, 0.3677, 0.2895]], "relaxed_in": "r²SCAN", "starting_structure": "a calculated one, made by putting other elements into a structure from the Materials Project or the Crystallography Open Database and relaxing it with the learned potential PET-OMat"}, "ground_state": {"method": "r²SCAN", "program": "dft", "energy_above_hull_meV_per_atom": 33, "band_gap_eV": 0.48, "band_gap_with_spin_orbit_eV": 0.48, "magnetic_order": "antiferromagnetic", "kind_of_order_is_decided_in_this_method": false}, "notes_on_the_results": {"notes": ["HSE06 can hold up moments and open a false gap in a compound of a 4d or 5d metal that is really a metal, as many ruthenates and molybdates are.", "HSE06 with spin–orbit coupling isn't set up here for magnets. The change that the coupling makes in r²SCAN would leave a gap of 1.99 eV, but what it does to this partly filled shell there needn't hold in HSE06.", "The remaining notes are on the crystal's structure and ground state.", "The magnetic order is undecided, since the lowest states are too close to rank with confidence.", "In its magnetic order, a distortion strains the crystal by up to 1.4% and shifts atoms by up to 0.04 Å, which is averaged out in the structure that is given. Before that averaging, Ru has 6 O (2 at 1.96, 2 at 1.99 and 2 at 2.05 Å).", "The search for the ground state also went on from the structure and moments of another calculation of this crystal, which had ended lower than its usual starts, and whose times aren't counted here. That calculation began from the same starting structure."]}, "run_times": {"this_property": ["HSE06 single point with band energies (18 atoms, 30 k-points, bands at 7 k-points, spin-polarised): 94 s on 16 vCPUs (Intel Xeon).", "PBEsol+U single point (18 atoms, 12 k-points, spin-polarised): 33 s on 4 vCPUs (Intel Xeon).", "PBEsol+U single point (18 atoms, 12 k-points, spin-polarised): 4 s on 16 vCPUs (Intel Xeon).", "PBEsol+U search for the lowest filling of the orbitals (18 atoms, 12 k-points, spin-polarised, light settings): 92 s on 4 vCPUs (Intel Xeon).", "HSE06 single point with band energies (18 atoms, 30 k-points, bands at 7 k-points, spin-polarised): 4.9 min on 16 vCPUs (Intel Xeon).", "Together these used 1.9 vCPU-hours."]}}